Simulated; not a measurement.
{"formula": "Ba5V2.5Co2.5O14", "space_group": "C2/m", "property": "random alloy", "of": {"alloy": "Ba5(V1-xCox)5O14", "x": 0.5}, "method": {"name": "r²SCAN+U (U = 2.3 eV on Co and 1 eV on V) on a special quasirandom cell of 96 atoms, at 0 K and without the entropy of mixing; the gap is HSE06's without spin–orbit coupling, from that cell's highest filled level to its lowest empty one", "program": "The DFT code, and icet 4.0 for the arrangement", "known_error": "In our tests on 44 magnetic insulators of 3d metals, HSE06 missed the measured gap, mostly an edge of absorption, by 0.7 eV on average, and was usually too wide."}, "notes": ["The gap is that of one small arrangement, whose outermost levels may lie on a few atoms, so it can differ in a larger cell.", "HSE06 can hold up the moments of an open d shell, and open a false gap in a compound that is really a metal, or make a real gap far too wide.", "r²SCAN+U can choose the wrong magnetic order for an end member, or give one to a crystal that really has none.", "The distances are means over each shared site's 4 or 6 nearest atoms.", "V is spread evenly over 3 kinds of site, though real atoms may prefer one.", "The formation energy is relative to bcc Ba, Co's fitted energy, V's fitted energy and O₂'s fitted energy."], "caution": "Some of these results are doubtful; see the notes after them.", "values": {"band_gap_eV": 1.68, "mixing_energy_meV_per_atom": -89.6, "interaction_parameter_eV_per_shared_site": -1.72, "formation_energy_eV_per_atom": -2.534, "net_spin_moment_μB_per_atom": 0.23, "mean_sizes_of_spin_moments_in_atomic_spheres_μB": {"Co": 1.17, "V": 0.46}, "density_g_per_cm3": 5.77, "volume_Å3_per_atom": 14.22, "volume_above_vegards_law_percent": 0.4, "mean_nearest_neighbour_distances_Å": {"V–O": 1.88, "Co–O": 1.95}}, "structure": {"cell": {"a": 9.912, "b": 5.753, "c": 11.971, "beta": 90.16}, "sites": [["Ba", "2a", 0, 0, 0], ["Ba", "4i", 0.3339, 0, 0.5789], ["Ba", "4i", 0.3333, 0, 0.2302], [{"V": 0.5, "Co": 0.5}, "2c", 0, 0, 0.5], [{"V": 0.5, "Co": 0.5}, "4i", -0.0005, 0, 0.2914], [{"V": 0.5, "Co": 0.5}, "4i", 0.3324, 0, 0.8684], ["O", "4i", 0.1479, 0, 0.3973], ["O", "4i", 0.1648, 0, 0.8058], ["O", "4i", 0.3346, 0, 0.0093], ["O", "8j", 0.0751, 0.2232, 0.6024], ["O", "8j", 0.0831, 0.2472, 0.1937]], "relaxed_in": "r²SCAN+U", "starting_structure": "one between the relaxed Ba5V5O14 and Ba5Co5O14, both begun in the structure of Ba5V5O14, which is a calculated one from the Materials Project"}, "ground_state": {"method": "r²SCAN+U", "program": "dft", "energy_above_hull_meV_per_atom": 133}, "notes_on_the_results": {"notes": ["Those differ slightly, which adds to the error of any difference between the runs, and can by itself fail a check.", "By a learned potential, Ba5V5O14 would distort in this structure and gain 3 meV per atom. Its energy and volume leave that out, while the alloy's cell was free to distort, so the mixing energy may be too low, and the departure from Vegard's law may be the distortion's.", "Among measured and predicted phases the hull is of Ba3V2O8 (R-3m), Ba6Co5O13 (C2), CoO (P6_3mc) and BaCoO2 (P3_121), and lies 223 meV per atom below the end members in this structure, from which the mixing energy is taken.", "The cell's spins were started in the ferrimagnetic order that was found for Ba5Co5O14, but any on V as they lie in Ba5V5O14, with its ions' orbitals filled as in the end members. No other start was tried, so a lower state may exist, and a real alloy's spins may be disordered. The mixing energy is taken from each end member's own lowest state, which for Ba5V5O14 is ferromagnetic.", "Ba5Co5O14 has no spin on some or all of the sites of V, whose spins were started all parallel, which needn't be their own order.", "The structure is the supercell's average, in Ba5V5O14's symmetry, and the atoms lie up to 0.62 Å from its sites. A learned potential took the relaxation's first steps, and DFT finished it.", "The CoO on the hull lies 4 meV per atom below its usual form, which is in space group Fm-3m (COD 1533087)."]}, "run_times": {"this_property": ["r²SCAN+U single point, 3 runs (24 atoms, spin-polarised): from 48 s to 3.5 min (both of those: 36 k-points) on 4 vCPUs, summing to 6.6 min.", "r²SCAN+U single point, 6 runs (24 atoms, spin-polarised): from 67 s to 6.1 min (both of those: 72 k-points, light settings) on 16 vCPUs (AMD EPYC), summing to 20 min.", "r²SCAN+U single point (96 atoms, 48 k-points, spin-polarised): 1.8 h on 32 vCPUs (AMD EPYC).", "r²SCAN+U search for the lowest filling of the orbitals, 6 runs (24 atoms, 9 k-points, spin-polarised, light settings): 30 s to 27 min each on 4 vCPUs, summing to 61 min.", "r²SCAN+U search for the lowest filling of the orbitals (24 atoms, 9 k-points, spin-polarised, light settings): 2.6 min on 16 vCPUs (Intel Xeon).", "r²SCAN+U single point, 14 runs (24 atoms): from 15 s (32 k-points, spin-polarised) to 70 s (36 k-points, spin-polarised) on 4 vCPUs, summing to 8.1 min.", "r²SCAN+U single point, 21 runs (spin-polarised): from 9 s (24 atoms, 50 k-points, light settings) to 2.1 min (48 atoms, 36 k-points, light settings) on 16 vCPUs, summing to 11 min.", "r²SCAN+U relaxation (24 atoms, 75 k-points, spin-polarised, 15 steps): 2.1 min on 4 vCPUs (AMD EPYC 9R45).", "r²SCAN+U relaxation, 8 runs (spin-polarised): from 19 s (24 atoms, 120 k-points, 2 steps) to 6.3 min (48 atoms, 36 k-points, 15 steps) on 16 vCPUs, summing to 13 min.", "r²SCAN+U single point with band energies (24 atoms, 120 k-points, bands at 125 k-points, spin-polarised): 52 s on 16 vCPUs (Intel Xeon).", "r²SCAN+U single point with band energies (24 atoms, 120 k-points, bands at 40 k-points, spin-polarised): 4 s on one H100 GPU.", "The learned potential PET-OMat, first guess at the structure, which DFT may not use (24 atoms): 13 s on 4 vCPUs (AMD EPYC).", "r²SCAN+U single point, 20 runs (24 atoms): from 18 s (16 k-points, spin-polarised, light settings) to 3.4 min (30 k-points, spin-polarised) on 4 vCPUs (AMD EPYC), summing to 20 min.", "r²SCAN+U single point, 19 runs (spin-polarised): from 15 s (48 atoms, 16 k-points, light settings) to 66 s (24 atoms, 72 k-points, light settings) on 16 vCPUs (AMD EPYC), summing to 12 min.", "r²SCAN+U single point, with its SCF unconverged (24 atoms, 30 k-points, spin-polarised): 3.3 min on 4 vCPUs (AMD EPYC).", "r²SCAN+U relaxation, 13 runs: from 19 s (24 atoms, 30 k-points, 9 steps) to 22 min (96 atoms, 3×3×3 k-mesh, spin-polarised, 5 steps) on 16 vCPUs (AMD EPYC), summing to 33 min.", "r²SCAN+U single point with band energies, 3 runs (spin-polarised): from 35 s (24 atoms, 120 k-points, bands at 34 k-points) to 38 min (96 atoms, 48 k-points, bands at 99 k-points) on 16 vCPUs (AMD EPYC), summing to 39 min.", "The learned potential PET-OMat, relaxations of the shaken end members, with the choice of their supercell (96 atoms): 1.9 min on 4 vCPUs (AMD EPYC).", "icet and the learned potential PET-OMat, search for a special quasirandom structure, and its relaxation to start DFT from (96 atoms): 81 s on 4 vCPUs (AMD EPYC).", "r²SCAN+U relaxation, unconverged, 3 runs (96 atoms, 3×3×3 k-mesh, spin-polarised): from 45 min to 58 min (both of those: 6 steps) on 16 vCPUs (AMD EPYC), summing to 2.6 h.", "r²SCAN+U single point with band energies, 2 runs (96 atoms, 48 k-points, spin-polarised): 1.8 h (bands at 45 k-points) and 2.5 h (bands at 99 k-points) on 32 vCPUs.", "HSE06 single point with band energies (96 atoms, 8 k-points, bands at 2 k-points, spin-polarised): 14 h on 32 vCPUs (Intel Xeon).", "PBEsol+U single point, 2 runs (96 atoms, 4 k-points, spin-polarised): 65 to 99 s each on 16 vCPUs.", "PBEsol+U search for the lowest filling of the orbitals (96 atoms, 4 k-points, spin-polarised, light settings): 28 min on 16 vCPUs (AMD EPYC).", "HSE06 single point with band energies (96 atoms, 8 k-points, bands at 2 k-points, spin-polarised): 42 min on 32 vCPUs (Intel Xeon).", "Together these used 766 vCPU-hours and 4 s of an H100.", "Its runs, timed or not, include those on its pure end members."]}}